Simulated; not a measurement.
{"defect": "N in place of O", "place": "5.6 Å from the electrode's outer plane at interface 1, in the amorphous Al₂O₃", "stack": "amorphous Al₂O₃ between Ru(0001) electrodes", "series": ["N in place of O, in a stack of amorphous Al₂O₃ between Ru(0001) electrodes, by its depth"], "model": "The clean cell has 215 atoms and an area of 95 Å², with sides of 9.8 and 9.8 Å. It repeats the electrode and the oxide with no vacuum, so it's a shorted capacitor with two interfaces, whose outer planes of metal are 18.9 Å apart. The electrode is 5 atomic planes of hcp Ru(0001). It has r²SCAN's lattice. The oxide has its exact formula, with no further oxygen for the electrode. So thin a glass lies partly in layers along the electrodes. The learned potential PET-MAD melted the oxide and cooled it over 19 ps to its bulk's density, with springs that kept the electrode whole and the layers from mixing. r²SCAN took the lowest of 3 such stacks, tried 14 local disturbances on it (none of the last round lowered it by over 0.06 eV), and relaxed its atoms and period. It is one model, and a real interface has many structures. A barrier comes from a straight line through the oxide's inner potentials, extended towards the metal, though in a glass they can bend. ", "method": "Plane-wave PAW DFT, with waves that fade out about a cutoff of 510 eV and end at 561, a shifted 2×2×1 k-mesh and 0.2 eV of Gaussian smearing, extrapolated to none. The meta-GGA r²SCAN and the screened hybrid HSE06 each relaxed all the atoms, and the meta-GGA LAK is a single point on r²SCAN's structures. Each functional's last run had a search for lower electronic states, and a free spin unless a note says otherwise. A hybrid gives the oxide the widest gap of these, and is the least suited to the metal. The learned potential PET-MAD relaxed 15 starts at this site. r²SCAN relaxed 3 of the resulting forms, and then the lowest with its ions moved as for a higher and a lower charge. HSE06 began from r²SCAN's lowest, from any near rival of another charge, and with those moves if a level lay near the Fermi level. Before r²SCAN's lowest form was chosen, another learned potential relaxed 64 distortions of the best so far, and r²SCAN relaxed 2 of the new forms that it gave. The lattice is the clean stack's. Every formation energy includes r²SCAN's step to a 4×4×1 mesh, which is +0.02 eV. The oxide's band edges are its bulk's in the same functional, lined up by the potential at its inner atoms. A glass's lie in the tails of its bands. The cell is neutral, so any charge on the defect comes from the electrodes, whose Fermi level sets it. Every value is for this cell's 10.5 × 10¹³ defects per cm², with no correction to a lone defect. Inside the oxide that density favours smaller charges, lowers a positive defect's levels and raises a negative one's. No value has vibrations or temperature.", "known_errors": "Against 10 measured barriers for electrons, in stacks with stoichiometric interfaces, HSE06 was 1.34 eV off on average (42% of their size), mostly too low. That failed our check, as it did no better between like cases than predicting no change. Against 8 measured barriers for electrons, in stacks with oxidised interfaces, HSE06 was 0.80 eV off on average (25% of their size), mostly too low. That failed our check, as it did no better between like cases than predicting no change. A defect's shift of the barrier had the measured sign in 9 of 9 cases in HSE06, as a median over sites, though 7 of those medians were under 0.1 eV. No formation energy or size of a shift was checked. Where this model's barriers differ from a real gate's, a defect inside the oxide can take another charge there, and its energy differs by about its charge times that. In r²SCAN, doubling the cell's area (at one k-point) lowered the formation energies of charged defects inside the oxide by 0.07 to 0.21 eV in HfO₂ (four cases, averaging 3.5% of their mean size) and by 0.4 to 0.5 eV in SiO₂ (three, 23%). It moved two in amorphous Al₂O₃ by −0.1 and +0.7 eV, the second of which had rebuilt the small cell's glass, and two at an interface by up to 0.06 eV. A harder search, from other random starts, agreed within 0.02 eV in 22 of 23 sampled cases, and lowered one O vacancy in a glass by 1.4 eV (23%). Both used only PET-MAD. Further starts from another learned potential lowered 5 of 50 cases by over 0.1 eV, by a median of 0.4 eV (19%) and up to 4.8, and the method says whether this case had those. No search annealed, so a lower form can still be missed, above all in a glass.", "notes": ["In HSE06 and r²SCAN the bonding also changed over 5 Å from the defect (11 bonds), which is particular to this model, and the bands' shifts include that dipole. Atoms there moved by up to 1.1 Å, so in another cell the energy could differ by half an eV or more.", "With a free spin HSE06 makes a false magnet of this electrode (0.30 μB on its average atom), so its values here have no spin.", "In LAK the spins of far atoms differ from the clean stack's, which adds noise to that energy."], "conventions": "A formation energy exchanges atoms with N₂ molecules and O₂ molecules. Edges and peaks count from the Fermi level, and the near atoms' places from the defect, with z rising through the oxide from interface 1 to 2. The barrier runs from the Fermi level to the oxide's conduction edge, and HSE06's is for its own relaxed stack. The bands' shift fades towards a far electrode because the two are shorted. A peak is one in the density of Kohn–Sham states on the oxide's atoms near the defect, between −5 and +2.8 eV, and isn't a charge transition level. An orbital of both spins that lay wholly on those atoms would count as two states. The defect's charge state counts from the clean site, and is inferred from the count of electrons, the spin and the electrode's gain of Bader electrons, where those agree. Other charge states are given if they were found within 0.7 eV in r²SCAN, or 0.35 in HSE06. The electrode's gain is a tenth to four fifths of the charge, since the oxide's polarisation offsets part of it, and its outer layer can take part.", "the_site_in_the_clean_stack_in_r²SCAN": [{"atom": "O93", "bonds_angstrom": ["Al 1.74", "Al 1.82", "Al 1.90"], "bader_charge": -1.72}], "formation_energy_eV": {"HSE06": 3.82, "LAK": 4.89, "r²SCAN": 4.87}, "inferred_charge_state": {"HSE06": "−1", "LAK": "−1", "r²SCAN": "−1"}, "agreement_of_the_functionals": {"formation_energy": "the same sign in all, with a spread of 1.07 eV, or 24% of its mean size"}, "relaxed_structure": {"HSE06": {"bonds_angstrom": {"N216": {"Al168": 1.88, "Al196": 1.89, "Al136": 1.91, "Al88": 1.92}}, "new_bonds_between_host_atoms_angstrom": {"Ru2–O130": 2.48, "Ru6–O212": 2.43, "Ru63–O201": 2.32, "Ru64–O201": 2.44, "Al83–O108": 1.85, "Al94–O116": 1.87, "O107–Al171": 1.91, "O114–Al189": 2.15, "Al140–O202": 1.99, "Al154–O214": 1.96, "O179–Al189": 1.89, "O181–Al207": 2.12}, "broken_bonds_angstrom": {"O84–Al154": 2.56, "O100–Al186": 2.61, "O107–Al131": 2.87, "O108–Al174": 3.37, "Al112–O138": 2.4, "O116–Al189": 2.68, "Al168–O179": 3.55, "Al168–O191": 3.38, "Al184–O212": 2.34}, "largest_move_of_a_host_atom_angstrom": {"within 5 Å": 1.75, "beyond": 1.1}, "near_atoms_angstrom": {"N216": [0.0, 0.0, 0.0], "Al168": [0.79, -1.33, 1.06], "Al196": [-1.06, 1.12, 1.09], "Al136": [1.14, 1.38, -0.64], "Al88": [-1.58, -0.91, -0.59], "O99": [-0.11, 0.84], "O179": [0.41, 2.18, 1.4], "O195": [0.44, -2.9, 0.33], "O181": [-0.73, -2.0, -2.09], "O175": [-0.3, -1.81], "O106": [2.03, 0.73, -2.15], "O198": [2.52, -1.17, 1.33], "O78": [0.27, 2.85, -1.26], "O148": [2.18, -1.88, -1.23], "O185": [2.6, 1.94, 0.31], "O116": [-1.97, 2.56, 0.49], "O117": [-2.11, -2.57, -0.08]}}, "r²SCAN": {"bonds_angstrom": {"N216": {"Al136": 1.89, "Al196": 1.89, "Al168": 1.91, "Al88": 1.92}}, "new_bonds_between_host_atoms_angstrom": {"Al94–O116": 1.9, "O114–Al189": 2.11, "Al154–O214": 1.97, "O179–Al189": 1.91, "O181–Al207": 2.2}, "broken_bonds_angstrom": {"O84–Al154": 2.41, "O107–Al131": 2.46, "O116–Al189": 2.76, "Al168–O179": 3.58, "Al168–O191": 3.08}, "largest_move_of_a_host_atom_angstrom": {"within 5 Å": 1.7, "beyond": 0.47}}}, "other_minima_without_the_electronic_search": {"HSE06": [{"eV_higher": 0.85, "bonded_to": "four Al"}, {"eV_higher": 1.07, "bonded_to": "four Al"}], "r²SCAN": [{"eV_higher": 0.06, "bonded_to": "four Al"}, {"eV_higher": 0.34, "bonded_to": "three Al", "spin_in_the_oxide_muB": 0.3}, {"eV_higher": 0.39, "bonded_to": "four Al"}, {"eV_higher": 1.81, "bonded_to": "three Al and one O"}]}, "electrons": {"HSE06": {"those_edges_as_the_layer_of_defects_shifts_them_eV": {"valence": -2.91}, "peaks_that_it_adds_in_that_gap": "none found", "bader_electrons_gained_by_the_electrode": -0.32, "bader_charges": {"N216": -2.44, "Al168": 2.54, "Al196": 2.56, "Al136": 2.56, "Al88": 2.55}, "their_changes_from_the_clean_stack": {"Al168": -0.04, "Al196": -0.02, "Al136": -0.01, "Al88": -0.03}, "shift_of_the_oxide's_bands_eV_by_distance_from_that_interface": {"4 Å": 0.23, "8 Å": 0.34, "11 Å": 0.41, "13 Å": 0.39, "15 Å": 0.21}}, "LAK": {"those_edges_as_the_layer_of_defects_shifts_them_eV": {"valence": -2.03, "conduction": 2.45}, "peaks_that_it_adds_in_that_gap": "none found", "bader_electrons_gained_by_the_electrode": -0.3, "bader_charges": {"N216": -2.47, "Al136": 2.58, "Al196": 2.58, "Al168": 2.56, "Al88": 2.57}, "their_changes_from_the_clean_stack": {"Al136": -0.01, "Al196": -0.02, "Al168": -0.03, "Al88": -0.03}, "spin_on_the_near_atoms_muB": 0.0, "shift_of_the_oxide's_bands_eV_by_distance_from_that_interface": {"4 Å": 0.35, "8 Å": 0.57, "11 Å": 0.39, "13 Å": 0.35, "15 Å": 0.21}}, "r²SCAN": {"those_edges_as_the_layer_of_defects_shifts_them_eV": {"valence": -1.93, "conduction": 2.44}, "peaks_that_it_adds_in_that_gap": "none found", "bader_electrons_gained_by_the_electrode": -0.33, "bader_charges": {"N216": -2.46, "Al136": 2.57, "Al196": 2.57, "Al168": 2.56, "Al88": 2.57}, "their_changes_from_the_clean_stack": {"Al136": -0.02, "Al196": -0.02, "Al168": -0.04, "Al88": -0.03}, "spin_on_the_near_atoms_muB": 0.0, "shift_of_the_oxide's_bands_eV_by_distance_from_that_interface": {"4 Å": 0.34, "8 Å": 0.56, "11 Å": 0.37, "13 Å": 0.34, "15 Å": 0.2}}}, "run_times": ["search of the defect's forms with the learned potential PET-MAD (215 atoms): 229 s on 16 vCPUs (AMD EPYC).", "relaxation with r²SCAN, 9 runs (215 atoms): 51 to 3,163 s each on 16 vCPUs (AMD EPYC, AMD EPYC 9755, Intel Xeon, Intel Xeon 6975P-C).", "single point with r²SCAN, 6 runs (215 atoms): 232 to 1,099 s each on 16 vCPUs (AMD EPYC, Intel Xeon).", "relaxations with a learned potential, and not DFT (215 atoms): 12 s on one shared H100.", "single point with HSE06, 2 runs (215 atoms): 47 to 897 s each on one H200.", "single point with HSE06, 2 runs (215 atoms): 46 s each on one H100.", "relaxation with HSE06 (215 atoms): 26 s on one H100.", "relaxation with HSE06, 4 runs (215 atoms): 447 to 1,200 s each on 32 vCPUs (AMD EPYC, AMD EPYC 9755, Intel Xeon).", "single point with LAK, 4 runs (215 atoms): 1,353 to 2,251 s each on 16 vCPUs (AMD EPYC)."]}